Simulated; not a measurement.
{"formula": "VPdB", "space_group": "Cmcm", "property": "Bader charges", "method": {"name": "r²SCAN, with Bader's analysis of the density", "program": "our DFT code", "known_error": "In our tests on over 100 crystals, our DFT code's and VASP's mean charges of an element differed by 0.01 e in the median, and by about 0.3 e at most, in perchlorates, where our DFT code's match a calculation with all the electrons."}, "notes": ["A Bader charge is not an oxidation state: in a salt it's usually smaller, and in an alloy it also counts how the atoms share the space.", "Our own script averages the atoms' charges, and gives any maximum of the density on a bond between two like atoms of a non-metal or metalloid to those atoms.", "Electrons between the atoms, as in an electride, count as an atom's unless the density has a maximum there."], "values": {"mean_charges_e": {"V": 1.3, "Pd": -0.49, "B": -0.82}, "mean_basin_volumes_Å3": {"V": 8.6, "Pd": 16.5, "B": 8.1}}, "structure": {"cell": {"a": 3.069, "b": 14.609, "c": 2.956}, "sites": [["V", "4c", 0, 0.0796, 0.25], ["Pd", "4c", 0, 0.3116, 0.25], ["B", "4c", 0, 0.4693, 0.25]], "relaxed_in": "r²SCAN", "starting_structure": "a calculated one from the Alexandria database"}, "ground_state": {"method": "r²SCAN", "program": "our DFT code", "energy_above_hull_meV_per_atom": 74, "magnetic_order": "none"}, "run_times": {"this_property": ["Our DFT code, r²SCAN single point with Bader charges (6 atoms, 1,280 k-points): 15 s on 4 vCPUs (AMD EPYC)."]}}